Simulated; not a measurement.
{"formula": "Li2CuNiF6", "space_group": "P2_1/c", "property": "band gap", "method": {"name": "HSE06, without phonons or spin–orbit coupling", "program": "dft", "known_error": "In our tests on 44 magnetic insulators of 3d metals, HSE06 missed the measured gap, mostly an edge of absorption, by 0.7 eV on average, and was usually too wide."}, "notes": ["Excitations within a partly filled d shell can absorb light far below this gap.", "Coordinates of k are in the reciprocal axes of the conventional cell.", "The remaining notes are on the crystal's structure and ground state.", "r²SCAN+U can choose the wrong magnetic order, or give one to a crystal that really has none."], "caution": "The crystal's structure or ground state is in some doubt; see the notes after the results.", "values": {"band_gap_eV": 4.54, "gap_type": "indirect, but nearly direct", "valence_top_at": "Γ", "conduction_bottom_at": "zone-boundary point k = (0, 0.5, 0)", "least_direct_gap_eV": 4.56, "least_direct_gap_at": "zone-boundary point k = (0.5, 0.5, −0.5)", "sizes_of_the_largest_moments_within_atomic_spheres_μB": {"Ni": 1.75, "Cu": 0.82}}, "structure": {"cell": {"a": 4.978, "b": 5.119, "c": 9.222, "beta": 121.16}, "sites": [["Li", "4e", 0.2475, 0.034, 0.739], ["Cu", "2a", 0, 0, 0], ["Ni", "2d", 0.5, 0, 0.5], ["F", "4e", 0.0958, 0.1799, 0.4364], ["F", "4e", 0.234, 0.6728, 0.4112], ["F", "4e", 0.4141, 0.109, 0.2723]], "relaxed_in": "r²SCAN+U (U = 2.4 eV on Ni)", "starting_structure": "a calculated one from the Alexandria database"}, "ground_state": {"method": "r²SCAN+U", "program": "dft", "energy_above_hull_meV_per_atom": 26, "band_gap_eV": 1.64, "magnetic_order": "antiferromagnetic", "kind_of_order_is_decided_in_this_method": false}, "notes_on_the_results": {"notes": ["The remaining notes are on the crystal's structure and ground state.", "The magnetic order is undecided, since the lowest states are too close to rank with confidence.", "The gap depends on the order: in r²SCAN+U and on the same k-points, another state, with a net moment of 1.0 μB per formula unit, has a gap that is 0.12 eV narrower."]}, "run_times": {"this_property": ["HSE06 single point with band energies (20 atoms, 36 k-points, bands at 6 k-points, spin-polarised): 82 s on 16 vCPUs (Intel Xeon)."]}}